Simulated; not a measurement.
{"step": "CH3CH(CH2)NCHCNCCH2* → CH3CH(CH2)NCHCNC* + CH2*", "face": "δ-Ni₂Si(100)", "about": "Part of a network of reactions for the thermal atomic layer deposition of Ni2Si on itself. The slab was cut from the crystal at rev-vdW-DF2's lattice (a = 5.016, b = 3.715, c = 7.040 Å), and is 6.9 Å thick, with its lowest 44% of atoms held and Ni outermost. In rev-vdW-DF2 it had the lowest surface energy, by only 1 to 3%, of 57 endings of 9 low-index faces that aren't polar, each in its smallest cell, at chemical potentials midway between those of the film's equilibria with its two neighbouring solids. In rev-vdW-DF2's tests of this slab with Cl, CO and an adatom, a finer k-mesh than the energies' moved an energy of adsorption by up to 0.007 eV (0.5%), a wider cell (where the site was the same) by 0.009 eV (0.7%), and more held layers by 0.07 eV (5.0%), where the percentages are of those energies' mean size. The film is taken to be this form of the crystal, though it may grow in another, or be amorphous.", "method": "Plane-wave PAW DFT in our DFT code. rev-vdW-DF2 made the structures and vibrations, from starts that learned potentials proposed, and r²SCAN+rVV10, optB88-vdW and RPBE are single points on those structures. optB88-vdW is close kin to rev-vdW-DF2, so their agreement shows little, and RPBE has no dispersion, so it binds large fragments too weakly. A star marks what is adsorbed. Each fragment is alone in its cell on a clean face, where a film that grows is crowded and rough. Energies are electronic, with no zero-point energy unless they say so. The slab is Ni48Si24, with its lowest 32 atoms held, in a cell of 1.05 nm² by 25 Å, with a dipole correction. Its k-mesh is 2×2 shifted for structures and 3×3 for energies, which are extrapolated from a Gaussian smearing of 0.2 eV. Each energy had a search for lower electronic states. rev-vdW-DF2's also tested for a magnet, and the other methods have spin only where it found one. Wavenumbers are with the slab held still, so by the reduced mass the stretch of a bond to one of its atoms is too low, by up to about half where that atom is much the lighter. Reactants and products are each at their lowest found, and apart, from runs that aren't among those timed here. Atoms count as bonded within 1.22 times the sum of their covalent radii plus 0.1 Å, and hollows of different stacking aren't told apart.", "search": "The learned potential PET-MAD began 18 scans and 40 guesses with the bonds half made, and refined the lowest, which it also tried at 24 other places. Another learned potential climbed from 32 copies of the lowest tops. DFT tried 3 of the lowest paths, and a lower one may exist. Moves between sites and conformers are taken to be faster than the step. One calculator jumped between all these structures, which is the likely cause of any warning on its trajectory's energy.", "known_errors": ["Against 15 barriers of small molecules on Ru, Rh, Ir and NiAl, derived from measurements (three are those of functionals that match molecular beams, one of them RPBE), the mean absolute error was 0.41 eV (46% of the mean size) in rev-vdW-DF2, 0.50 (55%) in r²SCAN+rVV10, 0.35 (39%) in optB88-vdW and 0.16 (18%) in RPBE. On average rev-vdW-DF2 put the 7 from the gas 0.56 eV (77%) too low, the 5 splittings on the surface 0.29 eV (31%) too low and the 3 recombinations 0.28 eV (22%) too high. In rev-vdW-DF2, 29 differences between them of over 0.2 eV (0.87 on average) were 58% off, and 86% had the right sign. So rev-vdW-DF2 missed our pass mark (0.2 eV and 25%, with differences under 50% off and 85% right in sign). RPBE met it. Trends between faces are barely tested. No measured case had a halogen, a precursor or a large ligand, or was on Mo or a silicide.", "A random 162 steps were searched again on PET-MAD alone, about three times as hard and from another seed. In rev-vdW-DF2 its top was over 0.1 eV lower (about 14% of a typical barrier) in 24, and that much higher in 11. Only 10 of the lower ones were converged saddles that lead to the products, and those were at most 0.5 eV lower.", "As a test of the program alone, VASP made r²SCAN+rVV10 single points on the same structures for 1099 steps of smaller fragments without spin. Its barriers differed from our DFT code's by a mean 0.004 eV (0.6% of their mean size), and by at most 0.03."], "outcome": "The top is a saddle that was converged on DFT's forces, with a negative curvature along its mode. DFT relaxations from its two sides gave the structures before and after it. Those could stop at 0.05 eV/Å, so either may be a shelf and no true minimum.", "top_above_the_reactants_eV": {"rev-vdW-DF2": 1.42, "r²SCAN+rVV10": 1.27, "optB88-vdW": 1.45, "RPBE": 1.64, "range": "0.37 eV, 26% of their mean size (0.18 eV without RPBE)"}, "reaction_energy_eV": {"rev-vdW-DF2": 0.44, "r²SCAN+rVV10": 0.43, "optB88-vdW": 0.38, "RPBE": 0.41, "range": "0.06 eV, 14% of their mean size (0.06 eV without RPBE)", "signs": "agree"}, "rates": {"about": "By transition-state theory, at kT/h over the highest in free energy of the top and the two sides, with no tunnelling, diffusion or count of equivalent paths. Where two fragments meet, a constant is per site, and is to be multiplied by both coverages. The adsorbate's atoms vibrate harmonically on a rigid slab, with imaginary modes and those under 50 cm⁻¹ raised to that, which understates the entropy of what is loosely bound.", "°C": [200, 300, 400], "forward": {"rev-vdW-DF2_zero_point_change_to_the_top_eV": -0.08, "rev-vdW-DF2_prefactor_over_the_top_at_300_°C_per_s": "7.0e+12", "log10_rate_constant_per_s": {"rev-vdW-DF2": [-1.4, 1.1, 2.9], "r²SCAN+rVV10": [0.2, 2.4, 4.0], "optB88-vdW": [-1.8, 0.8, 2.6], "RPBE": [-3.8, -0.8, 1.3], "range": [4.0, 3.2, 2.7], "range_without_RPBE": [2.0, 1.6, 1.4]}}, "backward": {"rev-vdW-DF2_zero_point_change_to_the_top_eV": -0.02, "rev-vdW-DF2_prefactor_over_the_top_at_300_°C_per_s": "4.3e+12", "log10_rate_constant_per_s": {"rev-vdW-DF2": [2.5, 4.2, 5.5], "r²SCAN+rVV10": [3.9, 5.4, 6.5], "optB88-vdW": [1.4, 3.3, 4.7], "RPBE": [-0.2, 2.0, 3.6], "range": [4.1, 3.4, 2.9], "range_without_RPBE": [2.5, 2.1, 1.8]}}}, "in_rev-vdW-DF2": {"apart": {"CH3CH(CH2)NCHCNCCH2*": "C to 1 Ni (×3); C to 2 Ni; N to 1 Ni", "CH2*": "C to 1 Ni and 1 Si", "CH3CH(CH2)NCHCNC*": "C to 2 Ni (×2); N to 1 Si; C to 1 Ni"}, "along_the_path": {"before": {"eV_against_the_top_on_the_structures_mesh": -1.36, "parting_C1–C4_Å": 1.42, "bonded": "C to 1 Ni (×3); C to 2 Ni; N to 1 Si"}, "top": {"eV_against_the_top_on_the_structures_mesh": 0.0, "parting_C1–C4_Å": 2.1, "bonded": "C to 1 Ni and 1 Si; C to 1 Ni (×3); N to 1 Ni; N to 1 Si"}, "after": {"eV_against_the_top_on_the_structures_mesh": -0.28, "parting_C1–C4_Å": 2.85, "bonded": "C to 1 Ni and 1 Si; C to 1 Ni (×3); N to 1 Ni; N to 1 Si"}}, "at_the_top": {"bonds_to_the_slab_Å": {"C1–Si(s)": [1.93], "C1–Ni(s)": [2.06], "C4–Ni(s)": [1.74], "N5–Ni(s)": [2.1], "C6–Ni(s)": [1.92], "N9–Si(s)": [1.83], "C12–Ni(s)": [1.96]}, "own_bonds_Å": {"C4–N5": 1.27, "N5–C6": 1.44, "C6–C7": 1.37, "C7–N9": 1.37, "N9–C10": 1.48, "C10–C12": 1.52, "C10–C15": 1.53}, "bader_charge_e": -1.98, "bader_charges_e": {"C1": -0.75, "C4": 0.5, "N5": -1.24, "C6": 0.1, "C7": 0.44, "N9": -1.36, "C10": 0.34, "C12": -0.16, "C15": 0.01}, "work_function_eV": {"clean": 4.95, "with_it": 4.33}, "d_band_centre_of_the_bonded_atoms_when_clean_eV": -1.41, "largest_move_of_a_slab_atom_Å": 0.66, "wavenumbers_cm-1": "259i 60 110 145 154 214 218 243 268 303 307 329 375 401 436 452 462 508 546 556 615 652 667 814 828 838 880 910 942 970 973 1071 1107 1157 1199 1245 1268 1282 1318 1330 1395 1407 1425 1426 1494 2833 2852 2942 2977 2978 2994 3019 3030 3061", "structure_Å": "C1 0.00 0.00 1.20; H2 0.50 -0.52 2.04; H3 -0.96 0.45 1.50; C4 0.78 1.95 1.20; N5 0.21 3.02 1.59; C6 0.70 4.29 1.14; C7 1.47 5.08 1.95; H8 1.66 4.78 2.99; N9 2.06 6.23 1.51; C10 2.94 6.96 2.45; H11 2.37 7.03 3.41; C12 3.20 8.36 1.94; H13 4.07 8.81 2.43; H14 2.32 9.01 2.10; C15 4.22 6.18 2.75; H16 4.02 5.14 3.04; H17 4.87 6.17 1.86; H18 4.77 6.67 3.57; Si(s) -0.14 -0.88 -0.51; Ni(s) 1.45 0.87 0.03; Ni(s) -1.21 3.24 0.06; Ni(s) 0.43 4.99 -0.62; Si(s) 2.06 6.72 -0.26; Ni(s) 3.59 8.45 0.02"}}, "run_times": ["a search for a fragment's poses with the learned potential PET-MAD (90 atoms): 877 s on 16 vCPUs (Intel Xeon).", "a search for a step's saddles with the learned potential PET-MAD (90 atoms): 529 s on 16 vCPUs (AMD EPYC).", "rev-vdW-DF2 search for a saddle and its ends in our DFT code, with the learned potential PET-MAD choosing the steps, 2 runs (90 atoms): 578 to 619 s each on 16 vCPUs (AMD EPYC).", "rev-vdW-DF2 relaxation of a slab in our DFT code (72 atoms): 23 s on 16 vCPUs (AMD EPYC).", "rev-vdW-DF2 single point on a slab in our DFT code, with a search for lower electronic states, 3 runs (72 to 90 atoms): 17 to 441 s each on 16 vCPUs (AMD EPYC).", "r²SCAN+rVV10 single point on a slab in our DFT code, with a search for lower electronic states, 2 runs (72 to 90 atoms): 100 to 427 s each on 16 vCPUs (AMD EPYC, Intel Xeon).", "optB88-vdW single point on a slab in our DFT code, with a search for lower electronic states, 2 runs (72 to 90 atoms): 37 to 188 s each on 16 vCPUs (AMD EPYC, Intel Xeon).", "RPBE single point on a slab in our DFT code, with a search for lower electronic states, 2 runs (72 to 90 atoms): 30 to 62 s each on 16 vCPUs (AMD EPYC).", "searches for saddles and their ends with a learned potential, and not DFT (90 atoms): 24 s on one shared H100.", "rev-vdW-DF2 force constants of an adsorbate by finite differences in our DFT code, 3 runs (90 atoms): 500 to 831 s each on 16 vCPUs (AMD EPYC)."]}